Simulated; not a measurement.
{"step": "RuO3(OH)* → RuO3* + OH*", "face": "Ru(0001)", "about": "Part of a network of reactions for the thermal atomic layer deposition of Ru on itself. The slab was cut from the crystal at rev-vdW-DF2's lattice (a = 2.711, c = 4.276 Å), and is 6.4 Å thick, with its lowest 50% of atoms held. In rev-vdW-DF2's tests of this slab with Cl, CO and an adatom, a finer k-mesh than the energies' moved an energy of adsorption by up to 0.01 eV (0.5%), a wider cell (where the site was the same) by 0.01 eV (0.6%), and more held layers by 0.07 eV (3.3%), where the percentages are of those energies' mean size.", "method": "Plane-wave PAW DFT in our DFT code. rev-vdW-DF2 made the structures and vibrations, from starts that learned potentials proposed, and r²SCAN+rVV10, optB88-vdW and RPBE are single points on those structures. optB88-vdW is close kin to rev-vdW-DF2, so their agreement shows little, and RPBE has no dispersion, so it binds large fragments too weakly. A star marks what is adsorbed. Each fragment is alone in its cell on a clean face, where a film that grows is crowded and rough. Energies are electronic, with no zero-point energy unless they say so. The slab is Ru64, with its lowest 32 atoms held, in a cell of 1.02 nm² by 22.5 Å, with a dipole correction. Its k-mesh is 2×2 shifted for structures and 3×3 shifted for energies, which are extrapolated from a Gaussian smearing of 0.2 eV. Each energy had a search for lower electronic states. rev-vdW-DF2's also tested for a magnet, and the other methods have spin only where it found one. Wavenumbers are with the slab held still, so by the reduced mass the stretch of a bond to one of its atoms is too low, by up to about half where that atom is much the lighter. Reactants and products are each at their lowest found, and apart, from runs that aren't among those timed here. Atoms count as bonded within 1.22 times the sum of their covalent radii plus 0.1 Å, and hollows of different stacking aren't told apart.", "search": "The learned potential PET-MAD began 18 scans and 40 guesses with the bonds half made, and refined the lowest, which it also tried at 24 other places. Another learned potential climbed from 32 copies of the lowest tops. DFT tried 2 of the lowest paths, and a lower one may exist. Moves between sites and conformers are taken to be faster than the step. One calculator jumped between all these structures, which is the likely cause of any warning on its trajectory's energy.", "known_errors": ["Against 15 barriers of small molecules on Ru, Rh, Ir and NiAl, derived from measurements (three are those of functionals that match molecular beams, one of them RPBE), the mean absolute error was 0.41 eV (46% of the mean size) in rev-vdW-DF2, 0.50 (55%) in r²SCAN+rVV10, 0.35 (39%) in optB88-vdW and 0.16 (18%) in RPBE. On average rev-vdW-DF2 put the 7 from the gas 0.56 eV (77%) too low, the 5 splittings on the surface 0.29 eV (31%) too low and the 3 recombinations 0.28 eV (22%) too high. In rev-vdW-DF2, 29 differences between them of over 0.2 eV (0.87 on average) were 58% off, and 86% had the right sign. So rev-vdW-DF2 missed our pass mark (0.2 eV and 25%, with differences under 50% off and 85% right in sign). RPBE met it. Trends between faces are barely tested. No measured case had a halogen, a precursor or a large ligand, or was on Mo or a silicide.", "In all 26 whole reactions that were checked against tabulated enthalpies (of metal halides, carbonyls and RuO₄), all four methods put the way from the gaseous precursor to the film too far uphill, by a mean 1.6 to 1.9 eV a molecule (47% to 57% of the mean size). Their spread doesn't show this error, and how it's shared among the steps is unknown.", "A random 162 steps were searched again on PET-MAD alone, about three times as hard and from another seed. In rev-vdW-DF2 its top was over 0.1 eV lower (about 14% of a typical barrier) in 24, and that much higher in 11. Only 10 of the lower ones were converged saddles that lead to the products, and those were at most 0.5 eV lower.", "As a test of the program alone, VASP made r²SCAN+rVV10 single points on the same structures for 1099 steps of smaller fragments without spin. Its barriers differed from our DFT code's by a mean 0.004 eV (0.6% of their mean size), and by at most 0.03."], "outcome": "The top is a saddle that was converged on DFT's forces, with a negative curvature along its mode. DFT relaxations from its two sides gave the structures before and after it. Those could stop at 0.05 eV/Å, so either may be a shelf and no true minimum.", "top_above_the_reactants_eV": {"rev-vdW-DF2": 0.12, "r²SCAN+rVV10": 0.18, "optB88-vdW": 0.1, "RPBE": -0.21, "range": "0.39 eV, 256% of their mean size (0.08 eV without RPBE)"}, "reaction_energy_eV": {"rev-vdW-DF2": -0.39, "r²SCAN+rVV10": -0.37, "optB88-vdW": -0.38, "RPBE": -0.7, "range": "0.33 eV, 72% of their mean size (0.02 eV without RPBE)", "signs": "agree"}, "rates": {"about": "By transition-state theory, at kT/h over the highest in free energy of the top and the two sides, with no tunnelling, diffusion or count of equivalent paths. Where two fragments meet, a constant is per site, and is to be multiplied by both coverages. The adsorbate's atoms vibrate harmonically on a rigid slab, with imaginary modes and those under 50 cm⁻¹ raised to that, which understates the entropy of what is loosely bound.", "°C": [200, 300, 400], "forward": {"rev-vdW-DF2_zero_point_change_to_the_top_eV": -0.01, "rev-vdW-DF2_prefactor_over_the_top_at_300_°C_per_s": "1.4e+13", "log10_rate_constant_per_s": {"rev-vdW-DF2": [11.9, 12.1, 12.3], "r²SCAN+rVV10": [11.3, 11.6, 11.9], "optB88-vdW": [12.1, 12.3, 12.4], "RPBE": [13.0, 13.1, 13.1], "range": [1.7, 1.5, 1.2], "range_without_RPBE": [0.8, 0.7, 0.5]}}, "backward": {"rev-vdW-DF2_zero_point_change_to_the_top_eV": 0.0, "rev-vdW-DF2_prefactor_over_the_top_at_300_°C_per_s": "3.5e+12", "log10_rate_constant_per_s": {"rev-vdW-DF2": [7.1, 8.0, 8.7], "r²SCAN+rVV10": [6.7, 7.7, 8.4], "optB88-vdW": [7.4, 8.3, 8.9], "RPBE": [4.9, 6.3, 7.3], "range": [2.5, 2.0, 1.6], "range_without_RPBE": [0.7, 0.6, 0.5]}}}, "in_rev-vdW-DF2": {"apart": {"RuO3(OH)*": "Ru to 3 Ru; O to 1 Ru; O to 2 Ru (×3)", "RuO3*": "Ru to 3 Ru; O to 1 Ru (×3)", "OH*": "O to 3 Ru"}, "along_the_path": {"before": {"eV_against_the_top_on_the_structures_mesh": -0.08, "parting_Ru1–O2_Å": 2.23, "bonded": "Ru to 3 Ru; O to 1 Ru (×4)"}, "top": {"eV_against_the_top_on_the_structures_mesh": 0.0, "parting_Ru1–O2_Å": 2.74, "bonded": "Ru to 3 Ru; O to 1 Ru (×4)"}, "after": {"eV_against_the_top_on_the_structures_mesh": -0.55, "parting_Ru1–O2_Å": 4.15, "bonded": "Ru to 3 Ru; O to 3 Ru; O to 1 Ru (×3)"}}, "at_the_top": {"bonds_to_the_slab_Å": {"Ru1–Ru(s)": [2.54, 2.54, 2.67], "O2–Ru(s)": [1.99], "O4–Ru(s)": [1.98], "O5–Ru(s)": [1.98], "O6–Ru(s)": [1.99]}, "own_bonds_Å": {"O2–H3": 0.98, "Ru1–O4": 1.84, "Ru1–O5": 1.82, "Ru1–O6": 1.84}, "bader_charge_e": -1.54, "bader_charges_e": {"Ru1": 1.26, "O2": -1.0, "H3": 0.54, "O4": -0.78, "O5": -0.76, "O6": -0.8}, "work_function_eV": {"clean": 5.3, "with_it": 5.36}, "d_band_centre_of_the_bonded_atoms_when_clean_eV": -1.46, "largest_move_of_a_slab_atom_Å": 0.18, "wavenumbers_cm-1": "105i 102 112 118 184 218 247 267 367 386 394 420 471 650 670 689 752 3610", "structure_Å": "Ru1 0.00 0.00 2.02; O2 2.41 1.30 2.02; H3 2.30 2.17 2.46; O4 1.39 -1.21 2.02; O5 -1.58 -0.90 2.09; O6 -0.31 1.82 2.05; Ru(s) -1.62 -0.91 0.10; Ru(s) 1.28 -0.97 0.06; Ru(s) -0.22 1.63 0.08; Ru(s) 2.53 1.50 0.04"}}, "notes": ["In RPBE the top lies below the reactants or the products, so the barrier is only the rise to the higher of those."], "run_times": ["a search for a fragment's poses with the learned potential PET-MAD (70 atoms): 196 s on 16 vCPUs (AMD EPYC).", "a search for a step's saddles with the learned potential PET-MAD (70 atoms): 413 s on 16 vCPUs (AMD EPYC).", "rev-vdW-DF2 search for a saddle and its ends in our DFT code, with the learned potential PET-MAD choosing the steps (70 atoms): 627 s on 16 vCPUs (AMD EPYC).", "rev-vdW-DF2 relaxation of a slab in our DFT code (64 atoms): 29 s on 16 vCPUs (AMD EPYC).", "rev-vdW-DF2 single point on a slab in our DFT code, with a search for lower electronic states, 3 runs (64 to 70 atoms): 16 to 310 s each on 16 vCPUs (AMD EPYC).", "r²SCAN+rVV10 single point on a slab in our DFT code, with a search for lower electronic states, 2 runs (64 to 70 atoms): 130 to 195 s each on 16 vCPUs (AMD EPYC).", "optB88-vdW single point on a slab in our DFT code, with a search for lower electronic states, 2 runs (64 to 70 atoms): 32 to 37 s each on 16 vCPUs (AMD EPYC).", "RPBE single point on a slab in our DFT code, with a search for lower electronic states, 2 runs (64 to 70 atoms): 24 to 31 s each on 16 vCPUs (AMD EPYC).", "searches for saddles and their ends with a learned potential, and not DFT (70 atoms): 18 s on one shared H100.", "rev-vdW-DF2 force constants of an adsorbate by finite differences in our DFT code (70 atoms): 333 s on 16 vCPUs (AMD EPYC)."]}